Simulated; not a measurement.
{"material": "amorphous Dy₀.₈Ta₀.₂O₁.₇ on GaN", "family": "amorphous insulators on GaN and silicon carbide", "design": {"channel": "GaN", "host": "Dy", "guest": "Ta", "share": 0.2, "nitrogen": 0}, "what": "one periodic stack of amorphous Dy₀.₈Ta₀.₂O₁.₇ and GaN(0001), with two interfaces", "formula": "Dy32Ga120Ta8H18N120O77", "method": "Quenched from the melt with the learned potential PET-MAD, and partly relaxed in r²SCAN (our DFT code) with the channel's inner planes held. The barriers use this stack's line-up, HSE06 edges for the channel, and dielectric-dependent PBE0 edges for the vibrating glass. The channel is two mirrored halves, whose backs are capped with hydrogen and face each other across a gap.", "check_against_measurements": {"summary": "Barriers for holes were compared with 18 photoemission values from three groups, mostly of simple oxides on GaN. A change of insulator within one group's values was 0.63 eV off, against 1.03 eV for predicting no change, but among the metal oxides alone it was hardly better than predicting no change. Barriers for electrons failed the same check (1.6 eV off, no better than no change), and oxynitrides, the interface's own dipole and the other properties are unchecked.", "properties": {"barrier for holes": {"bar": "missed, with an error in a change of 0.63 eV, where 0.5 was allowed and predicting no change gives 1.03", "least_change_taken_as_resolved": "0.65 eV"}}, "failed": {"barrier for electrons": "an error in a change of 1.63 eV, against a bar of 0.50 and 1.60 for predicting no change"}}, "known_limit": "Against 12 measured cases on GaN and SiC, ten of this method's conduction edges were within about 0.8 eV, as often high as low. MgO's was about 3 eV too low, and that of an oxide of Al and Ti 1.5 eV too high. So a change in the barrier for electrons between insulators was no better than predicting none. Where our DFT code holds a lanthanide's 4f shell in the core, it uses pslibrary's PAW files with an added f projector. That projector was set by agreement with VASP, so a repeat in VASP isn't wholly independent.", "caveats": ["The learned potential treated Dy as Y. DFT has Dy with its 4f shell in the core, so the edges leave out any 4f levels.", "By our own rule, a cell is partly crystallised if its cations' strongest Bragg peak is over half a perfect crystal's. Glassy ones have 0.15 to 0.4 of it, and some lie between.", "The hybrid's gaps of these glasses can miss those of real films by about 2 eV either way. Silica's is 9.9 eV against a measured 8.9 (Afanas'ev and Stesmans, 2000), and MgO's barriers on GaN are 2.3 eV for holes and 0.1 for electrons, against a measured 1.2 and 2.8 (Supardan and colleagues, 2019)."], "quench_ps": 13.8, "partly_crystallised": false, "strongest_bragg_peak_of_the_cations": 0.198, "barriers_ev": {"electrons": 2.337, "holes": 0.265}, "r2scan_gap_at_one_k_point_ev": 1.93, "largest_force_left_ev_angstrom": 0.185, "structure_from_learned_potential": {"lattice_angstrom": [[9.567, 5.524, 0.0], [-9.567, 5.524, 0.0], [0.0, 0.0, 47.945]], "sites_fractional": [["Ga", 0.0138, 0.5025, 0.5877], ["Ga", 0.1603, 0.8349, 0.5863], ["Ga", 0.9938, 0.9949, 0.5852], ["Ga", 0.1597, 0.3259, 0.5821], ["Ga", 0.3341, 0.6723, 0.576], ["Ga", 0.3295, 0.1676, 0.586], ["Ga", 0.4966, 0.5016, 0.5843], ["Ga", 0.6671, 0.8366, 0.5839], ["Ga", 0.4987, 0.0051, 0.5886], ["Ga", 0.6682, 0.3364, 0.5876], ["Ga", 0.8261, 0.6653, 0.5866], ["Ga", 0.8331, 0.1742, 0.587], ["N", 0.1665, 0.6717, 0.5714], ["N", 0.3312, 0.9999, 0.573], ["N", 0.1629, 0.1605, 0.5708], ["N", 0.3296, 0.5012, 0.5709], ["N", 0.5008, 0.8405, 0.5715], ["N", 0.5001, 0.3357, 0.5727], ["N", 0.6628, 0.667, 0.5712], ["N", 0.8313, 0.0056, 0.572], ["N", 0.6633, 0.1687, 0.573], ["N", 0.84, 0.5027, 0.5746], ["N", 0.9927, 0.828, 0.5717], ["N", 0.9976, 0.3344, 0.5709], ["Ga", 0.1633, 0.667, 0.5302], ["Ga", 0.3335, 0.9999, 0.532], ["Ga", 0.1664, 0.1645, 0.5307], ["Ga", 0.3332, 0.4983, 0.5296], ["Ga", 0.5028, 0.8375, 0.5301], ["Ga", 0.5004, 0.3328, 0.5316], ["Ga", 0.6671, 0.6668, 0.5308], ["Ga", 0.8342, 0.0021, 0.5314], ["Ga", 0.6663, 0.1671, 0.5321], ["Ga", 0.8342, 0.5003, 0.5326], ["Ga", 0.9987, 0.8325, 0.5313], ["Ga", 0.9984, 0.3332, 0.5308], ["N", 0.0, 0.5, 0.5177], ["N", 0.1667, 0.8333, 0.5177], ["N", 0.0, 0.0, 0.5177], ["N", 0.1667, 0.3333, 0.5177], ["N", 0.3333, 0.6667, 0.5177], ["N", 0.3333, 0.1667, 0.5177], ["N", 0.5, 0.5, 0.5177], ["N", 0.6667, 0.8333, 0.5177], ["N", 0.5, 0.0, 0.5177], ["N", 0.6667, 0.3333, 0.5177], ["N", 0.8333, 0.6667, 0.5177], ["N", 0.8333, 0.1667, 0.5177], ["Ga", 0.0, 0.5, 0.4769], ["Ga", 0.1667, 0.8333, 0.4769], ["Ga", 0.0, 0.0, 0.4769], ["Ga", 0.1667, 0.3333, 0.4769], ["Ga", 0.3333, 0.6667, 0.4769], ["Ga", 0.3333, 0.1667, 0.4769], ["Ga", 0.5, 0.5, 0.4769], ["Ga", 0.6667, 0.8333, 0.4769], ["Ga", 0.5, 0.0, 0.4769], ["Ga", 0.6667, 0.3333, 0.4769], ["Ga", 0.8333, 0.6667, 0.4769], ["Ga", 0.8333, 0.1667, 0.4769], ["N", 0.1667, 0.6667, 0.4635], ["N", 0.3333, 1.0, 0.4635], ["N", 0.1667, 0.1667, 0.4635], ["N", 0.3333, 0.5, 0.4635], ["N", 0.5, 0.8333, 0.4635], ["N", 0.5, 0.3333, 0.4635], ["N", 0.6667, 0.6667, 0.4635], ["N", 0.8333, 1.0, 0.4635], ["N", 0.6667, 0.1667, 0.4635], ["N", 0.8333, 0.5, 0.4635], ["N", 0.0, 0.8333, 0.4635], ["N", 1.0, 0.3333, 0.4635], ["Ga", 0.1667, 0.6667, 0.4227], ["Ga", 0.3333, 1.0, 0.4227], ["Ga", 0.1667, 0.1667, 0.4227], ["Ga", 0.3333, 0.5, 0.4227], ["Ga", 0.5, 0.8333, 0.4227], ["Ga", 0.5, 0.3333, 0.4227], ["Ga", 0.6667, 0.6667, 0.4227], ["Ga", 0.8333, 1.0, 0.4227], ["Ga", 0.6667, 0.1667, 0.4227], ["Ga", 0.8333, 0.5, 0.4227], ["Ga", 0.0, 0.8333, 0.4227], ["Ga", 1.0, 0.3333, 0.4227], ["N", 0.0, 0.5, 0.4093], ["N", 0.1667, 0.8333, 0.4093], ["N", 0.0, 0.0, 0.4093], ["N", 0.1667, 0.3333, 0.4093], ["N", 0.3333, 0.6667, 0.4093], ["N", 0.3333, 0.1667, 0.4093], ["N", 0.5, 0.5, 0.4093], ["N", 0.6667, 0.8333, 0.4093], ["N", 0.5, 0.0, 0.4093], ["N", 0.6667, 0.3333, 0.4093], ["N", 0.8333, 0.6667, 0.4093], ["N", 0.8333, 0.1667, 0.4093], ["Ga", 0.0, 0.5, 0.3685], ["Ga", 0.1667, 0.8333, 0.3685], ["Ga", 0.0, 0.0, 0.3685], ["Ga", 0.1667, 0.3333, 0.3685], ["Ga", 0.3333, 0.6667, 0.3685], ["Ga", 0.3333, 0.1667, 0.3685], ["Ga", 0.5, 0.5, 0.3685], ["Ga", 0.6667, 0.8333, 0.3685], ["Ga", 0.5, 0.0, 0.3685], ["Ga", 0.6667, 0.3333, 0.3685], ["Ga", 0.8333, 0.6667, 0.3685], ["Ga", 0.8333, 0.1667, 0.3685], ["N", 0.1667, 0.6667, 0.3552], ["N", 0.3333, 1.0, 0.3552], ["N", 0.1667, 0.1667, 0.3552], ["N", 0.3333, 0.5, 0.3552], ["N", 0.5, 0.8333, 0.3552], ["N", 0.5, 0.3333, 0.3552], ["N", 0.6667, 0.6667, 0.3552], ["N", 0.8333, 1.0, 0.3552], ["N", 0.6667, 0.1667, 0.3552], ["N", 0.8333, 0.5, 0.3552], ["N", 0.0, 0.8333, 0.3552], ["N", 1.0, 0.3333, 0.3552], ["H", 0.3333, 1.0, 0.3339], ["H", 0.1667, 0.1667, 0.3339], ["H", 0.3333, 0.5, 0.3339], ["H", 0.5, 0.8333, 0.3339], ["H", 0.6667, 0.6667, 0.3339], ["H", 0.6667, 0.1667, 0.3339], ["H", 0.8333, 0.5, 0.3339], ["H", 0.0, 0.8333, 0.3339], ["H", 1.0, 0.3333, 0.3339], ["Ga", 0.0026, 0.4957, 0.0011], ["Ga", 0.1685, 0.8298, 0.9993], ["Ga", 0.998, 0.9976, 0.0065], ["Ga", 0.1694, 0.3333, 0.9991], ["Ga", 0.3326, 0.6636, 0.9986], ["Ga", 0.3344, 0.162, 0.9979], ["Ga", 0.4986, 0.4998, 0.0015], ["Ga", 0.6653, 0.8251, 0.9976], ["Ga", 0.5088, 0.9988, 0.9967], ["Ga", 0.6681, 0.3307, 0.008], ["Ga", 0.8307, 0.6581, 0.0021], ["Ga", 0.8419, 0.1663, 0.9996], ["N", 0.1671, 0.6657, 0.0136], ["N", 0.3376, 0.9979, 0.011], ["N", 0.1685, 0.1638, 0.0126], ["N", 0.3335, 0.4989, 0.0142], ["N", 0.5022, 0.8309, 0.0124], ["N", 0.4985, 0.329, 0.0134], ["N", 0.6675, 0.6628, 0.014], ["N", 0.8287, 0.9921, 0.0136], ["N", 0.6716, 0.1648, 0.0134], ["N", 0.8362, 0.4954, 0.0155], ["N", 0.9997, 0.8299, 0.0133], ["N", 0.0064, 0.3333, 0.0143], ["Ga", 0.1677, 0.6667, 0.054], ["Ga", 0.3347, 0.9997, 0.0529], ["Ga", 0.1685, 0.1685, 0.0544], ["Ga", 0.3328, 0.5008, 0.0542], ["Ga", 0.5, 0.8326, 0.053], ["Ga", 0.4981, 0.333, 0.0549], ["Ga", 0.6664, 0.6671, 0.0544], ["Ga", 0.8306, 0.9984, 0.0546], ["Ga", 0.6669, 0.1638, 0.0547], ["Ga", 0.8355, 0.5006, 0.0559], ["Ga", 0.0006, 0.8319, 0.0549], ["Ga", 0.0013, 0.3336, 0.0543], ["N", 0.0, 0.5, 0.0675], ["N", 0.1667, 0.8333, 0.0675], ["N", 0.0, 0.0, 0.0675], ["N", 0.1667, 0.3333, 0.0675], ["N", 0.3333, 0.6667, 0.0675], ["N", 0.3333, 0.1667, 0.0675], ["N", 0.5, 0.5, 0.0675], ["N", 0.6667, 0.8333, 0.0675], ["N", 0.5, 0.0, 0.0675], ["N", 0.6667, 0.3333, 0.0675], ["N", 0.8333, 0.6667, 0.0675], ["N", 0.8333, 0.1667, 0.0675], ["Ga", 0.0, 0.5, 0.1083], ["Ga", 0.1667, 0.8333, 0.1083], ["Ga", 0.0, 0.0, 0.1083], ["Ga", 0.1667, 0.3333, 0.1083], ["Ga", 0.3333, 0.6667, 0.1083], ["Ga", 0.3333, 0.1667, 0.1083], ["Ga", 0.5, 0.5, 0.1083], ["Ga", 0.6667, 0.8333, 0.1083], ["Ga", 0.5, 0.0, 0.1083], ["Ga", 0.6667, 0.3333, 0.1083], ["Ga", 0.8333, 0.6667, 0.1083], ["Ga", 0.8333, 0.1667, 0.1083], ["N", 0.1667, 0.6667, 0.1217], ["N", 0.3333, 1.0, 0.1217], ["N", 0.1667, 0.1667, 0.1217], ["N", 0.3333, 0.5, 0.1217], ["N", 0.5, 0.8333, 0.1217], ["N", 0.5, 0.3333, 0.1217], ["N", 0.6667, 0.6667, 0.1217], ["N", 0.8333, 1.0, 0.1217], ["N", 0.6667, 0.1667, 0.1217], ["N", 0.8333, 0.5, 0.1217], ["N", 0.0, 0.8333, 0.1217], ["N", 1.0, 0.3333, 0.1217], ["Ga", 0.1667, 0.6667, 0.1625], ["Ga", 0.3333, 1.0, 0.1625], ["Ga", 0.1667, 0.1667, 0.1625], ["Ga", 0.3333, 0.5, 0.1625], ["Ga", 0.5, 0.8333, 0.1625], ["Ga", 0.5, 0.3333, 0.1625], ["Ga", 0.6667, 0.6667, 0.1625], ["Ga", 0.8333, 1.0, 0.1625], ["Ga", 0.6667, 0.1667, 0.1625], ["Ga", 0.8333, 0.5, 0.1625], ["Ga", 0.0, 0.8333, 0.1625], ["Ga", 1.0, 0.3333, 0.1625], ["N", 0.0, 0.5, 0.1759], ["N", 0.1667, 0.8333, 0.1759], ["N", 0.0, 0.0, 0.1759], ["N", 0.1667, 0.3333, 0.1759], ["N", 0.3333, 0.6667, 0.1759], ["N", 0.3333, 0.1667, 0.1759], ["N", 0.5, 0.5, 0.1759], ["N", 0.6667, 0.8333, 0.1759], ["N", 0.5, 0.0, 0.1759], ["N", 0.6667, 0.3333, 0.1759], ["N", 0.8333, 0.6667, 0.1759], ["N", 0.8333, 0.1667, 0.1759], ["Ga", 0.0, 0.5, 0.2167], ["Ga", 0.1667, 0.8333, 0.2167], ["Ga", 0.0, 0.0, 0.2167], ["Ga", 0.1667, 0.3333, 0.2167], ["Ga", 0.3333, 0.6667, 0.2167], ["Ga", 0.3333, 0.1667, 0.2167], ["Ga", 0.5, 0.5, 0.2167], ["Ga", 0.6667, 0.8333, 0.2167], ["Ga", 0.5, 0.0, 0.2167], ["Ga", 0.6667, 0.3333, 0.2167], ["Ga", 0.8333, 0.6667, 0.2167], ["Ga", 0.8333, 0.1667, 0.2167], ["N", 0.1667, 0.6667, 0.23], ["N", 0.3333, 1.0, 0.23], ["N", 0.1667, 0.1667, 0.23], ["N", 0.3333, 0.5, 0.23], ["N", 0.5, 0.8333, 0.23], ["N", 0.5, 0.3333, 0.23], ["N", 0.6667, 0.6667, 0.23], ["N", 0.8333, 1.0, 0.23], ["N", 0.6667, 0.1667, 0.23], ["N", 0.8333, 0.5, 0.23], ["N", 0.0, 0.8333, 0.23], ["N", 1.0, 0.3333, 0.23], ["H", 0.3333, 1.0, 0.2513], ["H", 0.1667, 0.1667, 0.2513], ["H", 0.3333, 0.5, 0.2513], ["H", 0.5, 0.8333, 0.2513], ["H", 0.6667, 0.6667, 0.2513], ["H", 0.6667, 0.1667, 0.2513], ["H", 0.8333, 0.5, 0.2513], ["H", 0.0, 0.8333, 0.2513], ["H", 1.0, 0.3333, 0.2513], ["O", 0.334, 0.1722, 0.6242], ["Dy", 0.1184, 0.7352, 0.8157], ["O", 0.278, 0.9235, 0.795], ["O", 0.1688, 0.3184, 0.6194], ["O", 0.1244, 0.0813, 0.7887], ["O", 0.4428, 0.2439, 0.796], ["O", 0.4035, 0.3933, 0.7296], ["Dy", 0.6763, 0.6283, 0.9326], ["O", 0.4999, 0.0032, 0.6272], ["Dy", 0.6919, 0.0115, 0.6494], ["O", 0.1411, 0.8302, 0.6242], ["O", 0.8929, 0.1757, 0.9645], ["Dy", 0.1586, 0.4782, 0.9316], ["O", 0.6499, 0.6493, 0.7827], ["O", 0.9983, 0.5012, 0.9626], ["O", 0.7598, 0.3314, 0.8437], ["O", 0.4628, 0.186, 0.8512], ["Dy", 0.9171, 0.445, 0.8759], ["O", 0.2547, 0.8672, 0.8933], ["Dy", 0.4877, 0.0542, 0.7066], ["Ta", 0.7754, 0.3576, 0.7266], ["O", 0.4907, 0.8843, 0.8608], ["O", 0.7108, 0.4493, 0.7955], ["Dy", 0.7964, 0.9517, 0.7082], ["O", 0.501, 0.8292, 0.7907], ["Dy", 0.2646, 0.1211, 0.8265], ["Ta", 0.9902, 0.6556, 0.9427], ["O", 0.1832, 0.6396, 0.8509], ["Ta", 0.3629, 0.3396, 0.9397], ["O", 0.6525, 0.9894, 0.9062], ["O", 0.7434, 0.3108, 0.689], ["Dy", 0.2018, 0.4625, 0.8231], ["O", 0.7782, 0.819, 0.67], ["O", 0.3389, 0.1818, 0.9594], ["O", 0.8237, 0.0689, 0.7794], ["O", 0.7255, 0.2902, 0.8996], ["O", 0.9645, 0.4369, 0.7345], ["O", 0.9523, 0.957, 0.7438], ["O", 0.7824, 0.6637, 0.625], ["O", 0.3361, 0.6538, 0.9044], ["Ta", 0.6339, 0.6788, 0.6476], ["Dy", 0.2573, 0.2101, 0.706], ["Dy", 0.3101, 0.9888, 0.6492], ["O", 0.6, 0.6877, 0.8972], ["O", 0.4224, 0.1797, 0.682], ["O", 0.4965, 0.4901, 0.9632], ["Ta", 0.0056, 0.1246, 0.7683], ["O", 0.3771, 0.5157, 0.7863], ["Dy", 0.4861, 0.0179, 0.7786], ["O", 0.3077, 0.8737, 0.6863], ["O", 0.2401, 0.2924, 0.8495], ["O", 0.6682, 0.7375, 0.7254], ["O", 0.355, 0.0331, 0.7418], ["O", 0.4778, 0.5119, 0.623], ["Dy", 0.4982, 0.3405, 0.6495], ["Dy", 0.507, 0.8208, 0.936], ["O", 0.2564, 0.3497, 0.9085], ["O", 0.6887, 0.7769, 0.8302], ["Dy", 0.0385, 0.8356, 0.8798], ["Dy", 0.97, 0.8023, 0.6528], ["O", 0.4672, 0.6734, 0.6634], ["Dy", 0.4457, 0.4731, 0.8732], ["O", 0.1236, 0.0125, 0.6742], ["O", 0.9723, 0.9695, 0.6225], ["O", 0.654, 0.1853, 0.7433], ["O", 0.417, 0.6065, 0.8395], ["O", 0.0351, 0.7532, 0.7322], ["O", 0.9311, 0.6477, 0.8528], ["Dy", 0.7692, 0.176, 0.9306], ["O", 0.0696, 0.5065, 0.6248], ["Ta", 0.5249, 0.6906, 0.8052], ["O", 0.0601, 0.294, 0.7915], ["Ta", 0.5999, 0.3143, 0.8234], ["O", 0.517, 0.4118, 0.9145], ["O", 0.6445, 0.8281, 0.6219], ["O", 0.6229, 0.9742, 0.6937], ["Ta", 0.3175, 0.7612, 0.8761], ["O", 0.8958, 0.1087, 0.6753], ["O", 0.6596, 0.7905, 0.9599], ["Dy", 0.827, 0.7099, 0.7488], ["O", 0.2147, 0.3538, 0.9619], ["O", 0.5932, 0.469, 0.8426], ["O", 0.9812, 0.3103, 0.9074], ["O", 0.1003, 0.2414, 0.7372], ["O", 0.6183, 0.1446, 0.8111], ["Dy", 0.0668, 0.1472, 0.6491], ["O", 0.9452, 0.9729, 0.8808], ["Dy", 0.0404, 0.2056, 0.8761], ["Dy", 0.1668, 0.4683, 0.7557], ["O", 0.9597, 0.7519, 0.7892], ["O", 0.1478, 0.92, 0.8429], ["O", 0.1279, 0.8102, 0.9613], ["O", 0.3222, 0.6622, 0.9609], ["O", 0.8351, 0.1992, 0.6251], ["Dy", 0.1375, 0.6853, 0.7042], ["O", 0.7964, 0.0958, 0.8543], ["O", 0.7106, 0.4784, 0.7373], ["O", 0.5564, 0.0121, 0.9602], ["O", 0.014, 0.3526, 0.8483], ["O", 0.8213, 0.6085, 0.9652], ["Dy", 0.2742, 0.5017, 0.6428], ["O", 0.275, 0.6004, 0.72], ["O", 0.8956, 0.7122, 0.917], ["O", 0.1499, 0.579, 0.7923], ["O", 0.9756, 0.6138, 0.6716], ["O", 0.2661, 0.3482, 0.6731], ["Dy", 0.4684, 0.592, 0.707], ["Dy", 0.7148, 0.883, 0.8713], ["Dy", 0.5163, 0.4256, 0.7681], ["O", 0.5976, 0.5343, 0.6741], ["Dy", 0.8447, 0.2125, 0.8161], ["O", 0.6784, 0.3578, 0.6263], ["Dy", 0.6123, 0.1208, 0.869], ["Dy", 0.1477, 0.9259, 0.761], ["O", 0.0537, 0.5954, 0.9117], ["Dy", 0.8702, 0.4084, 0.6493], ["Dy", 0.7871, 0.648, 0.8203]]}, "structure_after_r2scan": {"lattice_angstrom": [[9.567, 5.524, 0.0], [-9.567, 5.524, 0.0], [0.0, 0.0, 47.945]], "sites_fractional": [["Ga", 0.0112, 0.5021, 0.588], ["Ga", 0.1592, 0.8356, 0.5864], ["Ga", 0.9942, 0.9973, 0.5854], ["Ga", 0.159, 0.3269, 0.5826], ["Ga", 0.3334, 0.6727, 0.5765], ["Ga", 0.3291, 0.1682, 0.5858], ["Ga", 0.4962, 0.5035, 0.5844], ["Ga", 0.6669, 0.8381, 0.5842], ["Ga", 0.4972, 0.005, 0.5883], ["Ga", 0.6668, 0.3375, 0.5878], ["Ga", 0.8254, 0.6671, 0.5869], ["Ga", 0.8315, 0.1744, 0.5873], ["N", 0.1653, 0.6718, 0.5717], ["N", 0.33, 0.0, 0.5728], ["N", 0.1628, 0.1622, 0.5708], ["N", 0.3286, 0.5014, 0.5709], ["N", 0.5001, 0.8406, 0.5715], ["N", 0.4998, 0.3374, 0.5727], ["N", 0.6626, 0.6687, 0.5713], ["N", 0.8311, 0.0066, 0.5721], ["N", 0.6622, 0.1697, 0.573], ["N", 0.8386, 0.5039, 0.5746], ["N", 0.9921, 0.8296, 0.5718], ["N", 0.9966, 0.3347, 0.5711], ["Ga", 0.1632, 0.6671, 0.5306], ["Ga", 0.3333, 1.0, 0.5321], ["Ga", 0.1662, 0.1648, 0.5308], ["Ga", 0.333, 0.4983, 0.5299], ["Ga", 0.5027, 0.8374, 0.5304], ["Ga", 0.5005, 0.3331, 0.5318], ["Ga", 0.6671, 0.6671, 0.531], ["Ga", 0.8341, 0.0023, 0.5316], ["Ga", 0.6662, 0.1673, 0.5323], ["Ga", 0.8341, 0.5005, 0.5328], ["Ga", 0.9985, 0.8327, 0.5315], ["Ga", 0.9983, 0.3331, 0.5311], ["N", 0.0, 0.5, 0.5177], ["N", 0.1667, 0.8333, 0.5177], ["N", 0.0, 0.0, 0.5177], ["N", 0.1667, 0.3333, 0.5177], ["N", 0.3333, 0.6667, 0.5177], ["N", 0.3333, 0.1667, 0.5177], ["N", 0.5, 0.5, 0.5177], ["N", 0.6667, 0.8333, 0.5177], ["N", 0.5, 0.0, 0.5177], ["N", 0.6667, 0.3333, 0.5177], ["N", 0.8333, 0.6667, 0.5177], ["N", 0.8333, 0.1667, 0.5177], ["Ga", 0.0, 0.5, 0.4769], ["Ga", 0.1667, 0.8333, 0.4769], ["Ga", 0.0, 0.0, 0.4769], ["Ga", 0.1667, 0.3333, 0.4769], ["Ga", 0.3333, 0.6667, 0.4769], ["Ga", 0.3333, 0.1667, 0.4769], ["Ga", 0.5, 0.5, 0.4769], ["Ga", 0.6667, 0.8333, 0.4769], ["Ga", 0.5, 0.0, 0.4769], ["Ga", 0.6667, 0.3333, 0.4769], ["Ga", 0.8333, 0.6667, 0.4769], ["Ga", 0.8333, 0.1667, 0.4769], ["N", 0.1667, 0.6667, 0.4635], ["N", 0.3333, 1.0, 0.4635], ["N", 0.1667, 0.1667, 0.4635], ["N", 0.3333, 0.5, 0.4635], ["N", 0.5, 0.8333, 0.4635], ["N", 0.5, 0.3333, 0.4635], ["N", 0.6667, 0.6667, 0.4635], ["N", 0.8333, 1.0, 0.4635], ["N", 0.6667, 0.1667, 0.4635], ["N", 0.8333, 0.5, 0.4635], ["N", 0.0, 0.8333, 0.4635], ["N", 1.0, 0.3333, 0.4635], ["Ga", 0.1667, 0.6667, 0.4227], ["Ga", 0.3333, 1.0, 0.4227], ["Ga", 0.1667, 0.1667, 0.4227], ["Ga", 0.3333, 0.5, 0.4227], ["Ga", 0.5, 0.8333, 0.4227], ["Ga", 0.5, 0.3333, 0.4227], ["Ga", 0.6667, 0.6667, 0.4227], ["Ga", 0.8333, 1.0, 0.4227], ["Ga", 0.6667, 0.1667, 0.4227], ["Ga", 0.8333, 0.5, 0.4227], ["Ga", 0.0, 0.8333, 0.4227], ["Ga", 1.0, 0.3333, 0.4227], ["N", 0.0, 0.5, 0.4093], ["N", 0.1667, 0.8333, 0.4093], ["N", 0.0, 0.0, 0.4093], ["N", 0.1667, 0.3333, 0.4093], ["N", 0.3333, 0.6667, 0.4093], ["N", 0.3333, 0.1667, 0.4093], ["N", 0.5, 0.5, 0.4093], ["N", 0.6667, 0.8333, 0.4093], ["N", 0.5, 0.0, 0.4093], ["N", 0.6667, 0.3333, 0.4093], ["N", 0.8333, 0.6667, 0.4093], ["N", 0.8333, 0.1667, 0.4093], ["Ga", 0.0, 0.5, 0.3685], ["Ga", 0.1667, 0.8333, 0.3685], ["Ga", 0.0, 0.0, 0.3685], ["Ga", 0.1667, 0.3333, 0.3685], ["Ga", 0.3333, 0.6667, 0.3685], ["Ga", 0.3333, 0.1667, 0.3685], ["Ga", 0.5, 0.5, 0.3685], ["Ga", 0.6667, 0.8333, 0.3685], ["Ga", 0.5, 0.0, 0.3685], ["Ga", 0.6667, 0.3333, 0.3685], ["Ga", 0.8333, 0.6667, 0.3685], ["Ga", 0.8333, 0.1667, 0.3685], ["N", 0.1667, 0.6667, 0.3552], ["N", 0.3333, 1.0, 0.3552], ["N", 0.1667, 0.1667, 0.3552], ["N", 0.3333, 0.5, 0.3552], ["N", 0.5, 0.8333, 0.3552], ["N", 0.5, 0.3333, 0.3552], ["N", 0.6667, 0.6667, 0.3552], ["N", 0.8333, 1.0, 0.3552], ["N", 0.6667, 0.1667, 0.3552], ["N", 0.8333, 0.5, 0.3552], ["N", 0.0, 0.8333, 0.3552], ["N", 1.0, 0.3333, 0.3552], ["H", 0.3333, 1.0, 0.3339], ["H", 0.1667, 0.1667, 0.3339], ["H", 0.3333, 0.5, 0.3339], ["H", 0.5, 0.8333, 0.3339], ["H", 0.6667, 0.6667, 0.3339], ["H", 0.6667, 0.1667, 0.3339], ["H", 0.8333, 0.5, 0.3339], ["H", 0.0, 0.8333, 0.3339], ["H", 1.0, 0.3333, 0.3339], ["Ga", 0.0032, 0.4967, 0.0003], ["Ga", 0.1698, 0.831, 0.9988], ["Ga", 0.9985, 0.9991, 0.0055], ["Ga", 0.1703, 0.3345, 0.9989], ["Ga", 0.3339, 0.6648, 0.9968], ["Ga", 0.3357, 0.1624, 0.9978], ["Ga", 0.4995, 0.5006, 0.0012], ["Ga", 0.6656, 0.8255, 0.9972], ["Ga", 0.5109, 0.9977, 0.9954], ["Ga", 0.6691, 0.3319, 0.0074], ["Ga", 0.8319, 0.6592, 0.0018], ["Ga", 0.8441, 0.1666, 0.999], ["N", 0.1687, 0.6667, 0.013], ["N", 0.3397, 0.9984, 0.0107], ["N", 0.1698, 0.1648, 0.0124], ["N", 0.3347, 0.5009, 0.0138], ["N", 0.5022, 0.8304, 0.012], ["N", 0.4992, 0.3296, 0.0134], ["N", 0.6686, 0.6632, 0.0139], ["N", 0.8293, 0.9923, 0.0136], ["N", 0.6726, 0.1655, 0.0127], ["N", 0.8373, 0.4964, 0.0153], ["N", 0.0012, 0.8315, 0.0129], ["N", 0.0074, 0.335, 0.0141], ["Ga", 0.1681, 0.6667, 0.0534], ["Ga", 0.3351, 0.9996, 0.0526], ["Ga", 0.1685, 0.1685, 0.0541], ["Ga", 0.3329, 0.5014, 0.0538], ["Ga", 0.4996, 0.8322, 0.0526], ["Ga", 0.4982, 0.3331, 0.0547], ["Ga", 0.6665, 0.6672, 0.0541], ["Ga", 0.8306, 0.9982, 0.0543], ["Ga", 0.6669, 0.1637, 0.0541], ["Ga", 0.8356, 0.5007, 0.0556], ["Ga", 0.0008, 0.8323, 0.0545], ["Ga", 0.0015, 0.334, 0.054], ["N", 0.0, 0.5, 0.0675], ["N", 0.1667, 0.8333, 0.0675], ["N", 0.0, 0.0, 0.0675], ["N", 0.1667, 0.3333, 0.0675], ["N", 0.3333, 0.6667, 0.0675], ["N", 0.3333, 0.1667, 0.0675], ["N", 0.5, 0.5, 0.0675], ["N", 0.6667, 0.8333, 0.0675], ["N", 0.5, 0.0, 0.0675], ["N", 0.6667, 0.3333, 0.0675], ["N", 0.8333, 0.6667, 0.0675], ["N", 0.8333, 0.1667, 0.0675], ["Ga", 0.0, 0.5, 0.1083], ["Ga", 0.1667, 0.8333, 0.1083], ["Ga", 0.0, 0.0, 0.1083], ["Ga", 0.1667, 0.3333, 0.1083], ["Ga", 0.3333, 0.6667, 0.1083], ["Ga", 0.3333, 0.1667, 0.1083], ["Ga", 0.5, 0.5, 0.1083], ["Ga", 0.6667, 0.8333, 0.1083], ["Ga", 0.5, 0.0, 0.1083], ["Ga", 0.6667, 0.3333, 0.1083], ["Ga", 0.8333, 0.6667, 0.1083], ["Ga", 0.8333, 0.1667, 0.1083], ["N", 0.1667, 0.6667, 0.1217], ["N", 0.3333, 1.0, 0.1217], ["N", 0.1667, 0.1667, 0.1217], ["N", 0.3333, 0.5, 0.1217], ["N", 0.5, 0.8333, 0.1217], ["N", 0.5, 0.3333, 0.1217], ["N", 0.6667, 0.6667, 0.1217], ["N", 0.8333, 1.0, 0.1217], ["N", 0.6667, 0.1667, 0.1217], ["N", 0.8333, 0.5, 0.1217], ["N", 0.0, 0.8333, 0.1217], ["N", 1.0, 0.3333, 0.1217], ["Ga", 0.1667, 0.6667, 0.1625], ["Ga", 0.3333, 1.0, 0.1625], ["Ga", 0.1667, 0.1667, 0.1625], ["Ga", 0.3333, 0.5, 0.1625], ["Ga", 0.5, 0.8333, 0.1625], ["Ga", 0.5, 0.3333, 0.1625], ["Ga", 0.6667, 0.6667, 0.1625], ["Ga", 0.8333, 1.0, 0.1625], ["Ga", 0.6667, 0.1667, 0.1625], ["Ga", 0.8333, 0.5, 0.1625], ["Ga", 0.0, 0.8333, 0.1625], ["Ga", 1.0, 0.3333, 0.1625], ["N", 0.0, 0.5, 0.1759], ["N", 0.1667, 0.8333, 0.1759], ["N", 0.0, 0.0, 0.1759], ["N", 0.1667, 0.3333, 0.1759], ["N", 0.3333, 0.6667, 0.1759], ["N", 0.3333, 0.1667, 0.1759], ["N", 0.5, 0.5, 0.1759], ["N", 0.6667, 0.8333, 0.1759], ["N", 0.5, 0.0, 0.1759], ["N", 0.6667, 0.3333, 0.1759], ["N", 0.8333, 0.6667, 0.1759], ["N", 0.8333, 0.1667, 0.1759], ["Ga", 0.0, 0.5, 0.2167], ["Ga", 0.1667, 0.8333, 0.2167], ["Ga", 0.0, 0.0, 0.2167], ["Ga", 0.1667, 0.3333, 0.2167], ["Ga", 0.3333, 0.6667, 0.2167], ["Ga", 0.3333, 0.1667, 0.2167], ["Ga", 0.5, 0.5, 0.2167], ["Ga", 0.6667, 0.8333, 0.2167], ["Ga", 0.5, 0.0, 0.2167], ["Ga", 0.6667, 0.3333, 0.2167], ["Ga", 0.8333, 0.6667, 0.2167], ["Ga", 0.8333, 0.1667, 0.2167], ["N", 0.1667, 0.6667, 0.23], ["N", 0.3333, 1.0, 0.23], ["N", 0.1667, 0.1667, 0.23], ["N", 0.3333, 0.5, 0.23], ["N", 0.5, 0.8333, 0.23], ["N", 0.5, 0.3333, 0.23], ["N", 0.6667, 0.6667, 0.23], ["N", 0.8333, 1.0, 0.23], ["N", 0.6667, 0.1667, 0.23], ["N", 0.8333, 0.5, 0.23], ["N", 0.0, 0.8333, 0.23], ["N", 1.0, 0.3333, 0.23], ["H", 0.3333, 1.0, 0.2513], ["H", 0.1667, 0.1667, 0.2513], ["H", 0.3333, 0.5, 0.2513], ["H", 0.5, 0.8333, 0.2513], ["H", 0.6667, 0.6667, 0.2513], ["H", 0.6667, 0.1667, 0.2513], ["H", 0.8333, 0.5, 0.2513], ["H", 0.0, 0.8333, 0.2513], ["H", 1.0, 0.3333, 0.2513], ["O", 0.335, 0.1725, 0.6237], ["Dy", 0.1395, 0.7358, 0.8077], ["O", 0.297, 0.902, 0.7815], ["O", 0.1684, 0.3192, 0.6197], ["O", 0.1004, 0.0639, 0.7905], ["O", 0.4222, 0.2324, 0.7987], ["O", 0.3761, 0.4024, 0.7326], ["Dy", 0.6805, 0.6296, 0.9325], ["O", 0.4938, 0.0004, 0.6268], ["Dy", 0.6839, 0.0122, 0.6503], ["O", 0.1394, 0.8323, 0.6243], ["O", 0.9007, 0.1741, 0.9644], ["Dy", 0.1566, 0.4751, 0.9304], ["O", 0.6484, 0.6286, 0.7838], ["O", 0.9992, 0.5017, 0.9619], ["O", 0.744, 0.3206, 0.8456], ["O", 0.4452, 0.1744, 0.8537], ["Dy", 0.9045, 0.4357, 0.8775], ["O", 0.2822, 0.8505, 0.8881], ["Dy", 0.4688, 0.0555, 0.7082], ["Ta", 0.7665, 0.348, 0.7281], ["O", 0.515, 0.8752, 0.8585], ["O", 0.6989, 0.4203, 0.7964], ["Dy", 0.7845, 0.9497, 0.7088], ["O", 0.5106, 0.8045, 0.7927], ["Dy", 0.2464, 0.1187, 0.8281], ["Ta", 0.9945, 0.6604, 0.9422], ["O", 0.1942, 0.6466, 0.8442], ["Ta", 0.3614, 0.3375, 0.9401], ["O", 0.6616, 0.9938, 0.9052], ["O", 0.7405, 0.3121, 0.6903], ["Dy", 0.1959, 0.4576, 0.822], ["O", 0.7766, 0.8237, 0.6705], ["O", 0.3418, 0.1807, 0.9593], ["O", 0.7974, 0.0698, 0.78], ["O", 0.7152, 0.2804, 0.9007], ["O", 0.9558, 0.4253, 0.7353], ["O", 0.924, 0.9431, 0.7463], ["O", 0.783, 0.6698, 0.625], ["O", 0.3295, 0.6185, 0.8995], ["Ta", 0.6336, 0.6833, 0.6479], ["Dy", 0.2547, 0.2061, 0.7074], ["Dy", 0.3091, 0.9914, 0.6493], ["O", 0.6086, 0.7157, 0.9019], ["O", 0.4232, 0.18, 0.6804], ["O", 0.4998, 0.4891, 0.9632], ["Ta", 0.9814, 0.1106, 0.7702], ["O", 0.379, 0.4927, 0.7914], ["Dy", 0.5257, 0.0005, 0.7802], ["O", 0.2945, 0.8755, 0.6883], ["O", 0.232, 0.2915, 0.8503], ["O", 0.6577, 0.7338, 0.7254], ["O", 0.3209, 0.0929, 0.7347], ["O", 0.4772, 0.5182, 0.6227], ["Dy", 0.4916, 0.3437, 0.6495], ["Dy", 0.5144, 0.8143, 0.9326], ["O", 0.2472, 0.3307, 0.909], ["O", 0.695, 0.7538, 0.8327], ["Dy", 0.0595, 0.8256, 0.8768], ["Dy", 0.9701, 0.8084, 0.6534], ["O", 0.4674, 0.6809, 0.6627], ["Dy", 0.4239, 0.4554, 0.874], ["O", 0.1226, 0.0175, 0.6736], ["O", 0.9756, 0.9757, 0.6227], ["O", 0.6361, 0.173, 0.7442], ["O", 0.4091, 0.6016, 0.843], ["O", 0.0272, 0.7612, 0.7308], ["O", 0.9244, 0.6326, 0.8553], ["Dy", 0.7655, 0.1713, 0.9314], ["O", 0.0633, 0.5044, 0.625], ["Ta", 0.5291, 0.6662, 0.8087], ["O", 0.0469, 0.2821, 0.7926], ["Ta", 0.5786, 0.299, 0.8255], ["O", 0.5142, 0.4201, 0.9141], ["O", 0.6468, 0.8349, 0.6221], ["O", 0.6121, 0.9777, 0.6946], ["Ta", 0.3371, 0.7387, 0.8702], ["O", 0.8871, 0.1078, 0.6757], ["O", 0.6611, 0.7893, 0.9599], ["Dy", 0.8171, 0.7033, 0.7488], ["O", 0.2181, 0.3573, 0.9618], ["O", 0.5759, 0.4588, 0.842], ["O", 0.9757, 0.3079, 0.9077], ["O", 0.0783, 0.2187, 0.7383], ["O", 0.6009, 0.123, 0.8154], ["Dy", 0.0624, 0.1504, 0.6502], ["O", 0.9692, 0.9731, 0.8762], ["Dy", 0.0342, 0.2023, 0.876], ["Dy", 0.165, 0.4479, 0.7523], ["O", 0.9574, 0.7363, 0.7882], ["O", 0.1595, 0.9047, 0.8377], ["O", 0.1339, 0.8153, 0.9607], ["O", 0.3268, 0.6632, 0.959], ["O", 0.8285, 0.1984, 0.6253], ["Dy", 0.1263, 0.6817, 0.7045], ["O", 0.8052, 0.0959, 0.8546], ["O", 0.6992, 0.4679, 0.7376], ["O", 0.5627, 0.0081, 0.9593], ["O", 0.0102, 0.3575, 0.8488], ["O", 0.8252, 0.611, 0.965], ["Dy", 0.2733, 0.5041, 0.6433], ["O", 0.2613, 0.5919, 0.7176], ["O", 0.9031, 0.719, 0.9164], ["O", 0.1541, 0.5642, 0.7879], ["O", 0.9715, 0.6153, 0.6713], ["O", 0.2745, 0.3559, 0.6723], ["Dy", 0.4601, 0.5911, 0.7063], ["Dy", 0.732, 0.8832, 0.8709], ["Dy", 0.5031, 0.4065, 0.7682], ["O", 0.5935, 0.5378, 0.6742], ["Dy", 0.84, 0.2199, 0.8179], ["O", 0.6751, 0.3618, 0.6263], ["Dy", 0.6025, 0.1066, 0.8696], ["Dy", 0.1459, 0.9371, 0.7585], ["O", 0.0563, 0.5984, 0.9114], ["Dy", 0.864, 0.4083, 0.65], ["Dy", 0.7937, 0.6265, 0.8202]]}, "definitions": "The barrier for holes is the channel's valence edge less the insulator's, and that for electrons is the insulator's conduction edge less the channel's. By our own rule, the glass's valence edge passes over one filled level for every 20 anions, which in oxides usually puts it 0.2 to 0.7 eV under the highest, and with nitrogen can put it further. Its conduction edge passes over up to as many empty levels that are spread over fewer than ten atoms.", "run_times": ["r²SCAN and HSE06 on the channel's crystal in our DFT code (4 atoms): 11 s on 16 vCPUs (Intel Xeon).", "melt, quench and vibrations of the glass with PET-MAD, 6 runs (97 atoms): 867 to 1,412 s each on 4 vCPUs (Intel Xeon).", "r²SCAN relaxation of the glass in our DFT code, 6 runs (97 atoms): 192 to 1,013 s each on 16 vCPUs (Intel Xeon).", "levels of the glass in our DFT code, once with HSE06 and twice with dielectric-dependent PBE0, 6 runs (97 atoms): 287 to 488 s each on 16 vCPUs (Intel Xeon).", "melt and quench of the insulator on the channel with PET-MAD, 10 runs (285 atoms): 912 to 1,509 s each on 16 vCPUs (AMD EPYC, Intel Xeon).", "r²SCAN relaxation of the stack in our DFT code, 10 runs (375 atoms): 426 to 1,205 s each on 16 vCPUs (Intel Xeon)."]}